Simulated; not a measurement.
{"formula": "P4O10", "space_group": "R3c", "property": "electric field gradients and quadrupole couplings", "method": {"name": "r²SCAN+rVV10", "program": "dft", "known_error": "In our tests on 74 crystals, 83 quadrupole couplings of various elements lay typically 10% from the measured ones, and within 25% four times in five, though small ones can be far off."}, "notes": ["The gradients are for atoms at rest. Vzz is the tensor's principal value of largest size. A coupling is the size of eQVzz/h, for the isotope's tabulated quadrupole moment Q (Stone, IAEA, INDC(NDS)-0833, 2021). A site's number counts its element's sites in the structure's order.", "The remaining notes are on the crystal's structure and ground state.", "A real form can lie above another if it is made at high pressure or temperature. DFT can also misrank two forms, as r²SCAN puts rutile above anatase, and hcp Co above bcc.", "In a crystal of molecules, the gap in r²SCAN+rVV10 was typically 35 to 45% narrower than by G₀W₀ in our tests."], "structure": {"cell": {"a": 9.924, "c": 13.397}, "sites": [["P", "6a", 0, 0, 0], ["P", "18b", 0.0054, 0.1658, 0.1714], ["O", "6a", 0, 0, 0.3927], ["O", "18b", 0.0071, 0.1485, 0.0525], ["O", "18b", 0.0098, 0.3047, 0.2073], ["O", "18b", 0.1475, 0.005, 0.7043]], "relaxed_in": "r²SCAN+rVV10", "starting_structure": "a measured one from the Crystallography Open Database"}, "values": {"sites": {"P1": {"Vzz_1e21_V_per_m2": -8.88, "asymmetry": 0.0}, "P2": {"Vzz_1e21_V_per_m2": -8.84, "asymmetry": 0.01}, "O1": {"Vzz_1e21_V_per_m2": 7.25, "asymmetry": 0.0, "Vzz_axis": "along c (towards a neighbouring P)", "isotope": "17O", "quadrupole_coupling_size_MHz": 4.49, "highest_NQR_line_MHz": 1.35}, "O2": {"Vzz_1e21_V_per_m2": 13.0, "asymmetry": 0.65, "Vzz_axis": "at 29° to its shortest bond (to P)", "isotope": "17O", "quadrupole_coupling_size_MHz": 8.06, "highest_NQR_line_MHz": 2.26}, "O3": {"Vzz_1e21_V_per_m2": 7.27, "asymmetry": 0.03, "Vzz_axis": "towards a neighbouring P", "isotope": "17O", "quadrupole_coupling_size_MHz": 4.5, "highest_NQR_line_MHz": 1.35}, "O4": {"Vzz_1e21_V_per_m2": 13.0, "asymmetry": 0.65, "Vzz_axis": "at right angles to c", "isotope": "17O", "quadrupole_coupling_size_MHz": 8.06, "highest_NQR_line_MHz": 2.26}}}, "ground_state": {"method": "r²SCAN+rVV10", "program": "dft", "energy_above_hull_meV_per_atom": 61, "magnetic_order": "none"}, "notes_on_the_results": {"notes": ["By Löwdin's projections, O2's p orbital along the axis of Vzz holds 1.47 electrons, and the two across it 1.78 each on average; O3's p orbital along the axis of Vzz holds 1.57 electrons, and the two across it 1.71 each on average; O4's p orbital along the axis of Vzz holds 1.47 electrons, and the two across it 1.78 each on average. These counts move charge from anions to cations, so they compare only between sites with like neighbours, and to about 0.03 electron. In our tests such counts followed large changes of a gradient, but not always those of about 10%.", "The remaining notes are on the crystal's structure and ground state.", "Its volume ends 7% smaller than in the measured structure from which it began. The calculation leaves out thermal and zero-point expansion.", "The crystal lies 61 meV per atom above another structure of this formula, a measured one (COD 2003536) in space group Pnma, whose strongest bonds, judged by their lengths, form layers."]}, "run_times": {"this_property": ["r²SCAN+rVV10 single point with electric field gradients (28 atoms, 108 k-points): 12 s on 16 vCPUs (Intel Xeon).", "r²SCAN+rVV10 single point (28 atoms, 108 k-points): 19 s on 16 vCPUs (Intel Xeon).", "Together these used 8.3 vCPU-minutes."]}}